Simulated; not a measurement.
{"formula": "CaIr2P", "space_group": "I4_1/amd", "property": "orbital make-up of the electronic states", "method": {"name": "r²SCAN, with Löwdin's projections of the states", "program": "our DFT code", "known_error": "In our tests on 61 crystals, our DFT code and VASP agreed within 0.05 eV on a centre and 1 point on a share nine times in ten, but another choice of orbitals often changes a share by 10 to 60% of itself, and typically moves a centre by 0.1 eV, or by 0.3 for an early metal's d and 0.7 for a metal's p."}, "notes": ["Our DFT code projects the states on free atoms' orbitals, made orthogonal by Löwdin's method, and our own script averages over energy, so counts and shares are approximate.", "A shell's centre is the mean energy of the middle 80% of its filled states, over all its element's atoms, and its marks are the means around their 10% and 90% points. Its count includes its share of the bonds, so a formally empty shell has one too.", "Energies are from the Fermi level, and states are counted down to −12 eV, or −17 for P 3p. A shell may have gaps between its marks, so its centre is a mean and needn't be a level. Weight in a distant band can pull a mark far out, and the centre too.", "Densities of states are of both spins, and are converged to about 5%, except beside narrow peaks and in dips. Those at the Fermi level are averaged over about 0.1 eV, so beside a steep edge they take in its tail.", "The rest of the states lies in shells that aren't named, such as most elements' outer s, or in no orbital, as between the atoms. Most metals' empty p shells aren't projected on, so their neighbours' counts and shares take in part of that weight.", "The empty d shell of Ca is projected on for the shares, and not for the counts.", "The d shell of Ca is wide enough to take in part of the neighbours' states, so its weight at the Fermi level can be too high.", "These states are calculated without spin–orbit coupling, which would split Ir 5d."], "structure": {"origin_choice": 2, "cell": {"a": 4.016, "c": 34.298}, "sites": [["Ca", "8e", 0, 0.25, 0.0488], ["Ir", "4a", 0, 0.75, 0.125], ["Ir", "4b", 0, 0.25, 0.375], ["Ir", "8e", 0, 0.25, 0.2282], ["P", "8e", 0, 0.25, 0.1632]], "relaxed_in": "r²SCAN", "starting_structure": "a calculated one, made by putting other elements into a structure from the Materials Project or the Crystallography Open Database and relaxing it with the learned potential PET-OMat"}, "values": {"filled_shells": {"Ir 5d": {"electrons_per_atom": 8.1, "centre_eV": -3.13, "lower_mark_eV": -5.9, "upper_mark_eV": -1.0}, "P 3p": {"electrons_per_atom": 3.6, "centre_eV": -5.61, "lower_mark_eV": -7.5, "upper_mark_eV": -1.8}}, "states_at_the_fermi_level_per_eV_per_atom": 0.2, "mean_states_per_eV_per_atom_in_ranges_from_the_fermi_level": {"−1.5 to 0 eV": 0.69, "−0.3 to 0 eV": 0.26, "0 to 0.3 eV": 0.18, "0 to 1.5 eV": 0.38}, "shares_at_the_fermi_level_percent": {"Ir 5d": 52, "P 3p": 16, "Ca 3d": 11, "the rest": 22}, "states_at_the_fermi_level_per_eV_per_atom_of_its_element": {"Ca 3d": 0.089, "Ir 5d": 0.21, "P 3p": 0.13}}, "ground_state": {"method": "r²SCAN", "program": "our DFT code", "energy_above_hull_meV_per_atom": 0, "magnetic_order": "none"}, "notes_on_the_results": {"notes": ["Within 1.5 eV of the Fermi level the density of states, per eV and atom and averaged over about 0.1 eV, is highest (1.20) at −1.30 eV. Within 1.5 eV of the Fermi level it is lowest (0.17) at +0.15 eV."]}, "run_times": {"this_property": ["Our DFT code, r²SCAN single point with density of states, 2 runs (16 atoms, 9×9×9 k-mesh, 17×17×17 k-mesh for the density of states): 50 to 84 s each on 16 vCPUs (AMD EPYC).", "Of these, the runs added for the analysis of the shells (methods run: r²SCAN) used 13 vCPU-minutes.", "Of these, the runs added for the analysis of the Fermi level (methods run: r²SCAN) used 22 vCPU-minutes.", "A calculation may also rest on runs that weren't added for it."]}}